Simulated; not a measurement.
{"formula": "TiIr4Zn2Sn", "space_group": "P4/mmm", "property": "Mössbauer parameters", "of": {"nucleus": "193Ir"}, "method": {"name": "r²SCAN", "program": "dft", "known_error": "These runs use's own PAW data, which differ from the ground state's."}, "notes": ["Spin–orbit coupling is left out, which can move the gradients at and beside Ir and Sn. In our tests it moved some heavy elements' by next to nothing, and Bi's in Bi₂Se₃ by over half."], "values": {"sites": {"Ir": {"isomer_shift_mm_per_s": -0.61, "quadrupole_splitting_mm_per_s": 1.75, "Vzz_1e21_V_per_m2": 11.3, "asymmetry": 0.19, "Vzz_axis": "along c"}}}, "structure": {"cell": {"a": 4.237, "c": 6.535}, "sites": [["Ti", "1a", 0, 0, 0], ["Ir", "4i", 0, 0.5, 0.2426], ["Zn", "1b", 0, 0, 0.5], ["Zn", "1c", 0.5, 0.5, 0], ["Sn", "1d", 0.5, 0.5, 0.5]], "relaxed_in": "r²SCAN", "starting_structure": "a calculated one from the Open Quantum Materials Database"}, "ground_state": {"method": "r²SCAN", "program": "dft", "energy_above_hull_meV_per_atom": 60, "magnetic_order": "none"}, "notes_on_the_results": {"notes": ["The parameters are for atoms at rest. Velocities are for the γ ray of 73 keV. The splitting has the sign of eQVzz, for the ground level's tabulated quadrupole moment Q of +751 mb (Stone, IAEA, INDC(NDS)-0833, 2021).", "By Löwdin's projections in the DFT code, Ir's d orbitals hold 8.28 electrons, and dxy + dx²−y² − (dxz + dyz)/2 − dz² is −0.07, with z along the axis of Vzz. These counts move charge from anions to cations, so they compare only between sites with like neighbours, and to about 0.03 electron. A positive imbalance makes Vzz more positive, but uneven p orbitals, which aren't counted, often outweigh it.", "The isomer shift is against Ir metal, from the density at the nucleus by a straight line that is fitted to the measured shifts of 7 sites. So few sites make the known error itself unsure, and five of them are complex ions, which we calculated in salts of our own choice."]}, "run_times": {"this_property": ["r²SCAN single point with electric field gradients (8 atoms, 3,388 k-points): 63 s on 4 vCPUs (Intel Xeon).", "r²SCAN single point with electric field gradients on a coarser k-mesh as a check (8 atoms, 1,620 k-points): 19 s on 4 vCPUs (Intel Xeon).", "r²SCAN single point (8 atoms, 720 k-points): 18 s on 4 vCPUs (AMD EPYC).", "Together these used 6.7 vCPU-minutes."]}}